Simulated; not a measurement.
{"formula": "BiSb3Te3S3", "space_group": "Cm", "property": "Seebeck coefficient against doping and temperature", "of": {"carriers": "electrons"}, "method": {"name": "Boltzmann equation at a constant relaxation time, on HSE06's bands with spin–orbit coupling, as our own script fitted them to its levels and r²SCAN's", "program": "The DFT code and BoltzTraP2 26.3.1", "known_error": "In our tests on five undoped semimetals at 300 K, it had the wrong sign in two, and missed the measured coefficients by 8 to 79 μV/K, while it gave another, Fe₂VAl, a false gap of about 1 eV. In later tests with the DFT code on ScAs and WSi₂, whose bands overlap by over 1 eV, it had the right signs, and missed their small coefficients by up to 7 μV/K. In our tests on 16 doped crystals with gaps under 1 eV in r²SCAN, it missed 66 measured coefficients by 20 μV/K in the median, and nine in ten by under 70. Our checks add no k-points between the lines that a note describes, so a value can occasionally be off by several times what they show, above all where many bands cross near an edge, as in a supercell."}, "notes": ["The undoped values hang on the gap, and the coefficient above all on the assumption that electrons and holes have the same relaxation time. At 300 K they hold only for a perfect crystal, since a real one's defects can outnumber so few carriers.", "Each mass is that of one parabolic band with as many electrons and the same conductivity or Seebeck coefficient. Those are of the electrons alone, and count the undoped crystal's own among them.", "The values without an axis are for grains of all orientations side by side. In so low a symmetry the axes are the conductivity's principal ones, which are found anew at each doping and temperature.", "While one sign of carrier conducts, the coefficient depends on how the relaxation time changes with energy, and not on its length. The second set of values has scattering in proportion to the density of states, which in doped crystals missed measurements by more, nearly always falling short, and sometimes had the wrong sign.", "Doping only moves the Fermi level in the static crystal's bands, which is crude at 10²¹ per cm³. Phonon drag and polarons are left out, and whether the crystal can be so doped or so heated isn't calculated.", "The remaining notes are on the crystal's structure and ground state.", "The ground state's two gaps alone don't show whether spin–orbit coupling has inverted the bands.", "Without spin–orbit coupling, the gap in r²SCAN+rVV10 of a compound of Pb, Bi or Po can be far wider than the real one, as it is in PbTe and Bi₂Te₃.", "With spin–orbit coupling a gap in r²SCAN+rVV10 is usually too narrow, unless the bands are inverted, so it needn't be nearer the real one than the gap without."], "caution": "Some of these results are doubtful; see the notes after them.", "structure": {"cell": {"a": 20.288, "b": 4.116, "c": 7.189, "beta": 97.54}, "sites": [["Bi", "2a", 0, 0, 0], ["Sb", "2a", 0.1739, 0, 0.3884], ["Sb", "2a", 0.4909, 0, 0.5049], ["Sb", "2a", 0.6637, 0, 0.9106], ["Te", "2a", 0.4063, 0, 0.7968], ["Te", "2a", 0.757, 0, 0.5866], ["Te", "2a", 0.9064, 0, 0.3058], ["S", "2a", 0.0842, 0, 0.715], ["S", "2a", 0.2341, 0, 0.0977], ["S", "2a", 0.5848, 0, 0.1845]], "relaxed_in": "r²SCAN+rVV10", "starting_structure": "a calculated one, made by putting other elements into a structure from the Materials Project or the Crystallography Open Database and relaxing it with the learned potential PET-OMat"}, "values": {"net_doping_per_cm3": [1e+18, 1e+19, 1e+20, 1e+21], "seebeck_coefficient_microvolt_per_K": {"300 K": [-250, -106, -45, null], "600 K": [-282, -196, -90, null], "900 K": [-90, -236, -141, null]}, "seebeck_coefficient_with_scattering_by_density_of_states_microvolt_per_K": {"300 K": [-179, -38, -4, null], "600 K": [-200, -100, -8, null], "900 K": [-67, -129, -26, null]}, "seebeck_coefficient_by_axis_microvolt_per_K": {"best conducting": {"300 K": [-251, -107, -47, null], "600 K": [-292, -198, -91, null], "900 K": [-113, -241, -137, null]}, "second": {"300 K": [-251, -107, -45, null], "600 K": [-302, -197, -88, null], "900 K": [-131, -243, -135, null]}, "third": {"300 K": [-237, -92, -16, null], "600 K": [-125, -170, -110, null], "900 K": [139, -166, -214, null]}}, "conductivity_over_relaxation_time_1e18_per_ohm_m_s": {"300 K": [0.21, 1.7, 9.5, null], "600 K": [0.19, 1.4, 8.9, null], "900 K": [0.54, 1.2, 7.9, null]}, "conductivity_over_relaxation_time_by_axis_1e18_per_ohm_m_s": {"best conducting": {"300 K": [0.34, 2.7, 16, null], "600 K": [0.32, 2.3, 15, null], "900 K": [0.86, 2.0, 13, null]}, "second": {"300 K": [0.25, 2.0, 11, null], "600 K": [0.22, 1.6, 10, null], "900 K": [0.58, 1.4, 9.1, null]}, "third": {"300 K": [0.049, 0.35, 1.1, null], "600 K": [0.047, 0.26, 1.2, null], "900 K": [0.19, 0.25, 1.4, null]}}, "undoped_seebeck_coefficient_microvolt_per_K": {"300 K": -65, "600 K": -42, "900 K": -32}, "undoped_seebeck_coefficient_with_scattering_by_density_of_states_microvolt_per_K": {"300 K": -45, "600 K": -31, "900 K": -36}, "undoped_seebeck_coefficient_by_axis_microvolt_per_K": {"best conducting": {"300 K": -95, "600 K": -69, "900 K": -57}, "second": {"300 K": -126, "600 K": -86, "900 K": -73}, "third": {"300 K": 202, "600 K": 176, "900 K": 178}}, "undoped_conductivity_over_relaxation_time_1e18_per_ohm_m_s": {"300 K": 0.0029, "600 K": 0.11, "900 K": 0.52}, "undoped_conductivity_over_relaxation_time_by_axis_1e18_per_ohm_m_s": {"best conducting": {"300 K": 0.0045, "600 K": 0.17, "900 K": 0.82}, "second": {"300 K": 0.003, "600 K": 0.12, "900 K": 0.55}, "third": {"300 K": 0.0012, "600 K": 0.044, "900 K": 0.2}}, "undoped_carriers_of_each_sign_per_cm3": {"300 K": 7100000000000000.0, "600 K": 3.8e+17, "900 K": 2.5e+18}, "fermi_level_above_the_conduction_band_bottom_eV": {"300 K": [0.0, 0.09, 0.28, null], "600 K": [-0.08, 0.05, 0.26, null], "900 K": [-0.12, -0.01, 0.22, null]}, "conductivity_mass_in_electron_masses": {"300 K": [0.13, 0.17, 0.3, null], "600 K": [0.18, 0.2, 0.32, null], "900 K": [0.24, 0.26, 0.36, null]}, "seebeck_mass_in_electron_masses": {"300 K": [0.15, 0.18, 0.33, null], "600 K": [0.19, 0.22, 0.34, null], "900 K": [0.26, 0.28, 0.4, null]}, "highest_power_factor_over_relaxation_time_1e10_W_per_m_K2_s": {"300 K": 3.6, "600 K": 14, "900 K": 28}, "doping_at_that_power_factor_per_cm3": {"300 K": 5e+20, "600 K": 6e+20, "900 K": 7e+20}, "seebeck_coefficient_at_that_power_factor_microvolt_per_K": {"300 K": -37, "600 K": -71, "900 K": -95}, "with_a_coefficient_of_at_least_100_microvolt_per_K": {"highest_power_factor_over_relaxation_time_1e10_W_per_m_K2_s": {"300 K": 1.9, "600 K": 7.2, "900 K": 26}, "doping_at_that_power_factor_per_cm3": {"300 K": 1e+19, "600 K": 7e+19, "900 K": 5e+20}, "seebeck_coefficient_at_that_power_factor_microvolt_per_K": {"300 K": -101, "600 K": -100, "900 K": -100}}, "gap_of_these_bands_eV": 0.27}, "ground_state": {"method": "r²SCAN+rVV10", "program": "dft", "energy_above_hull_meV_per_atom": 31, "magnetic_order": "none"}, "notes_on_the_results": {"notes": ["The bands are r²SCAN's, corrected by a fit to HSE06's own levels at 36 k-points. Near the edges the fit misses a point that is left out of it by about 3 meV, on average.", "The bands have a gap of 0.27 eV, against a gap of 0.12 eV in r²SCAN with spin–orbit coupling. HSE06 was made self-consistent on a thin k-mesh, which can widen a narrow gap by about 0.05 eV.", "Within 0.3 eV of their bottom, the conduction bands have minima at Γ (one valley).", "The sums count the calculated bands' states within 1.2 eV of the band edges, with BoltzTraP2's limit on the Fermi function's argument (fd._FD_XMAX) set to 60. For the second set, our script finds the mean squared velocity at each energy in bins of 0.005 meV, on up to eight randomly shifted k-meshes.", "BoltzTraP2 interpolated the bands from 1,193 k-points that symmetry leaves distinct, and misses further points near the edges by about 1 meV. The crystal's lattice planes lie up to 10.1 Å apart, so each k-point near a band edge was put on a line of 16 across the zone, at right angles to those planes. As a check, the sums were repeated with lines of half as many, and with a Fourier series that is smoother from one line to the next, and on a coarser mesh of the interpolated bands, each time with other random shifts. That changes the given tables of Seebeck coefficients and conductivities by 5% or less, with a coefficient's size taken as at least 86 μV/K and at most 500.", "The undoped crystal's own electrons and holes change the coefficient by 10 μV/K or more up to 10¹⁸ per cm³ at 600 K and up to 10¹⁹ at 900 K, and the second set's often at heavier doping and lower temperature too. Those values hang on the gap, and on giving electrons and holes the same relaxation time.", "A null Seebeck coefficient at one doping is where the Fermi level would lie over 0.5 eV beyond the gap, which wasn't calculated.", "The highest power factor is sought among the dopings of 10¹⁷ to 10²¹ per cm³ that give the coefficient the carriers' own sign, and leave the Fermi level within 0.5 eV of the gap. At 300, 600 and 900 K it is still rising at one of those limits. At 300, 600 and 900 K its coefficient is under 100 μV/K in size, so the carriers' own conduction of heat would leave a poor thermoelectric.", "The remaining notes are on the crystal's structure and ground state.", "The crystal's relaxation moved far from the starting structure."]}, "run_times": {"this_property": ["r²SCAN single point, 2 runs (10 atoms): 13 s (36 k-points) and 34 s (144 k-points) on 4 vCPUs.", "r²SCAN single point with band energies (10 atoms, 100 k-points, bands at 127 k-points): 41 s on 4 vCPUs (AMD EPYC 9R45).", "r²SCAN single point with band energies (10 atoms, 100 k-points, bands at 5 k-points): 3 s on one H100 GPU.", "r²SCAN+SOC single point with band energies, 7 runs (10 atoms, 80 k-points): from 20 s (bands at 24 k-points) to 93 s (bands at 105 k-points) on 16 vCPUs, summing to 6.5 min.", "Gaussian-process model of a hybrid's correction to the bands, 3 runs: 1 to 2 s each on 4 vCPUs (Intel Xeon), summing to 5 s.", "HSE06+SOC single point with band energies, 2 runs (10 atoms, 15 k-points, light settings): 5.7 min (bands at 12 k-points) and 7.0 min (bands at 18 k-points) on 16 vCPUs (Intel Xeon).", "r²SCAN+SOC single point with band energies, 8 runs (10 atoms, 80 k-points): from 87 s to 3.7 min (both of those: bands at 115 k-points) on 16 vCPUs (Intel Xeon), summing to 20 min.", "BoltzTraP2, band interpolation and Boltzmann transport, 4 runs (10 atoms, 14 bands): from 40 s to 76 s (both of those: 1,193 irreducible k-points) on 4 vCPUs (Intel Xeon), summing to 3.9 min.", "BoltzTraP2, band interpolation and search for valleys (10 atoms, 14 bands, 282 irreducible k-points): 12 s on 4 vCPUs (Intel Xeon).", "Together these used 11 vCPU-hours and 3 s of an H100."]}}